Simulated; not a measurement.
{"formula": "PbCdO3", "space_group": "Pnma", "property": "band gap under pressure", "method": {"name": "r²SCAN, from cells of slightly less and more volume with the shape and atoms relaxed, at 0 K", "program": "dft", "known_error": "In our tests of r²SCAN on nine mostly stiff crystals without moments, the gap's dE/d ln V was on average 1.0 eV from the measured one and its dE/dP 7 meV per GPa, though a soft crystal's error per GPa can be many times that."}, "notes": ["The slopes leave out spin–orbit coupling, which can change them.", "The remaining notes are on the crystal's structure and ground state.", "The gap of an oxide of Zn, Cd, In or tetravalent Sn in r²SCAN is often half the real one."], "caution": "The crystal's structure or ground state is in some doubt; see the notes after the results.", "structure": {"cell": {"a": 5.763, "b": 8.224, "c": 5.644}, "sites": [["Pb", "4a", 0, 0, 0], ["Cd", "4c", 0.0494, 0.25, 0.4902], ["O", "4c", 0.4245, 0.25, 0.6274], ["O", "8d", 0.1881, 0.5698, 0.684]], "relaxed_in": "r²SCAN", "starting_structure": "a calculated one from the Materials Cloud three-dimensional crystals database, as copied in the data set Massive Atomic Diversity"}, "values": {"gap_slope_with_pressure_meV_per_GPa": 24.9, "gap_slope_with_log_volume_eV": -3.6, "least_direct_gap_slope_with_log_volume_eV": -3.72, "hydrostatic_bulk_modulus_GPa": 144}, "ground_state": {"method": "r²SCAN", "program": "dft", "energy_above_hull_meV_per_atom": 26, "band_gap_eV": 0.17, "band_gap_with_spin_orbit_eV": 0.18, "magnetic_order": "none"}, "notes_on_the_results": {"notes": ["With 1% less and more volume (steps of 0.01 in ln V), and the shape and atoms relaxed, the pressure changes by +1.48 and −1.41 GPa, which is a bulk modulus of 144 GPa. Each 1% of volume changes a by 0.21%, b by 0.42% and c by 0.37%.", "The r²SCAN gap changes by +37 meV when squeezed and by −35 meV when stretched, so dE/d ln V is −3.60 eV and dE/dP is 24.9 meV per GPa.", "The least direct gap changes by +35 meV when squeezed and by −39 meV when stretched, so its dE/d ln V is −3.72 eV and its dE/dP is 25.8 meV per GPa.", "The remaining notes are on the crystal's structure and ground state.", "The crystal lies 26 meV per atom above another structure of this formula, one built by analogy with a form of CdSnO₃, in space group R-3."]}, "run_times": {"this_property": ["r²SCAN relaxation in a fixed cell, 6 runs (20 atoms, 150 k-points): from 10 s (1 step) to 23 s (4 steps) on 16 vCPUs (AMD EPYC), summing to 1.7 min.", "r²SCAN single point with band energies, 3 runs (20 atoms, 90 k-points, bands at 115 k-points): 14 to 16 s each on 16 vCPUs (AMD EPYC), summing to 46 s.", "Together these used 39 vCPU-minutes."]}}